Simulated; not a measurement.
{"material": "amorphous In₀.₈Si₀.₂O₁.₆ on GaN", "family": "amorphous insulators on GaN and silicon carbide", "design": {"channel": "GaN", "host": "In", "guest": "Si", "share": 0.2, "nitrogen": 0}, "what": "one periodic stack of amorphous In₀.₈Si₀.₂O₁.₆ and GaN(0001), with two interfaces", "formula": "Ga120In36H18N120O81Si9", "method": "Quenched from the melt with the learned potential PET-MAD, and partly relaxed in r²SCAN with the channel's inner planes held. The barriers use this stack's line-up, HSE06 edges for the channel, and dielectric-dependent PBE0 edges for the vibrating glass. The channel is two mirrored halves, whose backs are capped with hydrogen and face each other across a gap.", "check_against_measurements": {"summary": "Barriers for holes were compared with 18 photoemission values from three groups, mostly of simple oxides on GaN. A change of insulator within one group's values was 0.63 eV off, against 1.03 eV for predicting no change, but among the metal oxides alone it was hardly better than predicting no change. Barriers for electrons failed the same check (1.6 eV off, no better than no change), and oxynitrides, the interface's own dipole and the other properties are unchecked.", "properties": {"barrier for holes": {"bar": "missed, with an error in a change of 0.63 eV, where 0.5 was allowed and predicting no change gives 1.03", "least_change_taken_as_resolved": "0.65 eV"}}, "failed": {"barrier for electrons": "an error in a change of 1.63 eV, against a bar of 0.50 and 1.60 for predicting no change"}}, "known_limit": "Against 12 measured cases on GaN and SiC, ten of this method's conduction edges were within about 0.8 eV, as often high as low. MgO's was about 3 eV too low, and that of an oxide of Al and Ti 1.5 eV too high. So a change in the barrier for electrons between insulators was no better than predicting none.", "caveats": ["By our own rule, a cell is partly crystallised if its cations' strongest Bragg peak is over half a perfect crystal's. Glassy ones have 0.15 to 0.4 of it, and some lie between.", "The hybrid's gaps of these glasses can miss those of real films by about 2 eV either way. Silica's is 9.9 eV against a measured 8.9 (Afanas'ev and Stesmans, 2000), and MgO's barriers on GaN are 2.3 eV for holes and 0.1 for electrons, against a measured 1.2 and 2.8 (Supardan and colleagues, 2019)."], "quench_ps": 13.8, "partly_crystallised": false, "strongest_bragg_peak_of_the_cations": 0.333, "barriers_ev": {"electrons": -1.165, "holes": 1.509}, "r2scan_gap_at_one_k_point_ev": 1.01, "largest_force_left_ev_angstrom": 0.042, "structure_from_learned_potential": {"lattice_angstrom": [[9.567, 5.524, 0.0], [-9.567, 5.524, 0.0], [0.0, 0.0, 46.653]], "sites_fractional": [["Ga", 0.9959, 0.5, 0.6013], ["Ga", 0.1655, 0.8369, 0.6017], ["Ga", 0.9988, 0.0029, 0.6026], ["Ga", 0.169, 0.3338, 0.5993], ["Ga", 0.3223, 0.6633, 0.6027], ["Ga", 0.3304, 0.166, 0.5994], ["Ga", 0.4972, 0.5024, 0.6018], ["Ga", 0.6656, 0.8376, 0.6026], ["Ga", 0.4938, 0.0032, 0.6022], ["Ga", 0.6655, 0.3355, 0.6024], ["Ga", 0.8338, 0.6707, 0.6029], ["Ga", 0.83, 0.1687, 0.6013], ["N", 0.1633, 0.669, 0.5877], ["N", 0.3318, 0.0009, 0.5863], ["N", 0.1639, 0.1641, 0.5863], ["N", 0.334, 0.5054, 0.5874], ["N", 0.4936, 0.8328, 0.59], ["N", 0.4968, 0.3364, 0.5877], ["N", 0.6648, 0.6694, 0.5887], ["N", 0.8305, 0.0007, 0.5877], ["N", 0.6617, 0.1662, 0.5878], ["N", 0.8323, 0.5042, 0.5877], ["N", 0.9982, 0.8357, 0.5884], ["N", 0.9995, 0.3342, 0.5875], ["Ga", 0.1665, 0.6671, 0.5461], ["Ga", 0.3333, 0.9998, 0.5454], ["Ga", 0.1658, 0.1655, 0.5453], ["Ga", 0.3341, 0.5013, 0.5457], ["Ga", 0.4991, 0.8332, 0.547], ["Ga", 0.5, 0.334, 0.5461], ["Ga", 0.6667, 0.6672, 0.5466], ["Ga", 0.8332, 1.0, 0.5462], ["Ga", 0.6658, 0.1666, 0.5462], ["Ga", 0.8332, 0.5009, 0.5463], ["Ga", 0.9997, 0.8337, 0.5465], ["Ga", 0.9996, 0.3333, 0.5459], ["N", 0.0, 0.5, 0.532], ["N", 0.1667, 0.8333, 0.532], ["N", 0.0, 0.0, 0.532], ["N", 0.1667, 0.3333, 0.532], ["N", 0.3333, 0.6667, 0.532], ["N", 0.3333, 0.1667, 0.532], ["N", 0.5, 0.5, 0.532], ["N", 0.6667, 0.8333, 0.532], ["N", 0.5, 0.0, 0.532], ["N", 0.6667, 0.3333, 0.532], ["N", 0.8333, 0.6667, 0.532], ["N", 0.8333, 0.1667, 0.532], ["Ga", 0.0, 0.5, 0.4901], ["Ga", 0.1667, 0.8333, 0.4901], ["Ga", 0.0, 0.0, 0.4901], ["Ga", 0.1667, 0.3333, 0.4901], ["Ga", 0.3333, 0.6667, 0.4901], ["Ga", 0.3333, 0.1667, 0.4901], ["Ga", 0.5, 0.5, 0.4901], ["Ga", 0.6667, 0.8333, 0.4901], ["Ga", 0.5, 0.0, 0.4901], ["Ga", 0.6667, 0.3333, 0.4901], ["Ga", 0.8333, 0.6667, 0.4901], ["Ga", 0.8333, 0.1667, 0.4901], ["N", 0.1667, 0.6667, 0.4763], ["N", 0.3333, 1.0, 0.4763], ["N", 0.1667, 0.1667, 0.4763], ["N", 0.3333, 0.5, 0.4763], ["N", 0.5, 0.8333, 0.4763], ["N", 0.5, 0.3333, 0.4763], ["N", 0.6667, 0.6667, 0.4763], ["N", 0.8333, 1.0, 0.4763], ["N", 0.6667, 0.1667, 0.4763], ["N", 0.8333, 0.5, 0.4763], ["N", 0.0, 0.8333, 0.4763], ["N", 1.0, 0.3333, 0.4763], ["Ga", 0.1667, 0.6667, 0.4344], ["Ga", 0.3333, 1.0, 0.4344], ["Ga", 0.1667, 0.1667, 0.4344], ["Ga", 0.3333, 0.5, 0.4344], ["Ga", 0.5, 0.8333, 0.4344], ["Ga", 0.5, 0.3333, 0.4344], ["Ga", 0.6667, 0.6667, 0.4344], ["Ga", 0.8333, 1.0, 0.4344], ["Ga", 0.6667, 0.1667, 0.4344], ["Ga", 0.8333, 0.5, 0.4344], ["Ga", 0.0, 0.8333, 0.4344], ["Ga", 1.0, 0.3333, 0.4344], ["N", 0.0, 0.5, 0.4207], ["N", 0.1667, 0.8333, 0.4207], ["N", 0.0, 0.0, 0.4207], ["N", 0.1667, 0.3333, 0.4207], ["N", 0.3333, 0.6667, 0.4207], ["N", 0.3333, 0.1667, 0.4207], ["N", 0.5, 0.5, 0.4207], ["N", 0.6667, 0.8333, 0.4207], ["N", 0.5, 0.0, 0.4207], ["N", 0.6667, 0.3333, 0.4207], ["N", 0.8333, 0.6667, 0.4207], ["N", 0.8333, 0.1667, 0.4207], ["Ga", 0.0, 0.5, 0.3787], ["Ga", 0.1667, 0.8333, 0.3787], ["Ga", 0.0, 0.0, 0.3787], ["Ga", 0.1667, 0.3333, 0.3787], ["Ga", 0.3333, 0.6667, 0.3787], ["Ga", 0.3333, 0.1667, 0.3787], ["Ga", 0.5, 0.5, 0.3787], ["Ga", 0.6667, 0.8333, 0.3787], ["Ga", 0.5, 0.0, 0.3787], ["Ga", 0.6667, 0.3333, 0.3787], ["Ga", 0.8333, 0.6667, 0.3787], ["Ga", 0.8333, 0.1667, 0.3787], ["N", 0.1667, 0.6667, 0.365], ["N", 0.3333, 1.0, 0.365], ["N", 0.1667, 0.1667, 0.365], ["N", 0.3333, 0.5, 0.365], ["N", 0.5, 0.8333, 0.365], ["N", 0.5, 0.3333, 0.365], ["N", 0.6667, 0.6667, 0.365], ["N", 0.8333, 1.0, 0.365], ["N", 0.6667, 0.1667, 0.365], ["N", 0.8333, 0.5, 0.365], ["N", 0.0, 0.8333, 0.365], ["N", 1.0, 0.3333, 0.365], ["H", 0.3333, 1.0, 0.3431], ["H", 0.1667, 0.1667, 0.3431], ["H", 0.3333, 0.5, 0.3431], ["H", 0.5, 0.8333, 0.3431], ["H", 0.6667, 0.6667, 0.3431], ["H", 0.6667, 0.1667, 0.3431], ["H", 0.8333, 0.5, 0.3431], ["H", 0.0, 0.8333, 0.3431], ["H", 1.0, 0.3333, 0.3431], ["Ga", 0.0062, 0.4994, 0.0], ["Ga", 0.1662, 0.8282, 0.9998], ["Ga", 0.0152, 0.0038, 0.9989], ["Ga", 0.1684, 0.3345, 0.0026], ["Ga", 0.348, 0.6749, 0.0018], ["Ga", 0.3397, 0.1729, 0.0015], ["Ga", 0.5019, 0.5032, 0.0022], ["Ga", 0.6788, 0.8409, 0.9977], ["Ga", 0.4978, 0.0024, 0.9976], ["Ga", 0.6725, 0.3437, 0.9985], ["Ga", 0.8372, 0.6696, 0.9996], ["Ga", 0.8303, 0.1663, 0.0016], ["N", 0.1732, 0.6664, 0.0138], ["N", 0.3317, 0.9992, 0.0133], ["N", 0.1726, 0.1694, 0.0152], ["N", 0.3351, 0.5029, 0.0153], ["N", 0.5149, 0.8462, 0.0135], ["N", 0.5076, 0.3386, 0.0144], ["N", 0.6713, 0.6721, 0.0135], ["N", 0.8442, 0.0039, 0.0125], ["N", 0.6637, 0.1716, 0.0128], ["N", 0.84, 0.5033, 0.0131], ["N", 0.0028, 0.8322, 0.0139], ["N", 0.9987, 0.3316, 0.0147], ["Ga", 0.1673, 0.6667, 0.0555], ["Ga", 0.3332, 0.9994, 0.0551], ["Ga", 0.1669, 0.1661, 0.0561], ["Ga", 0.3334, 0.5005, 0.0564], ["Ga", 0.5032, 0.8363, 0.0552], ["Ga", 0.5015, 0.3339, 0.0559], ["Ga", 0.6679, 0.6683, 0.0553], ["Ga", 0.8349, 0.9998, 0.0548], ["Ga", 0.6653, 0.1673, 0.0549], ["Ga", 0.834, 0.5003, 0.0551], ["Ga", 0.0004, 0.8331, 0.0554], ["Ga", 0.9997, 0.3333, 0.056], ["N", 0.0, 0.5, 0.0694], ["N", 0.1667, 0.8333, 0.0694], ["N", 0.0, 0.0, 0.0694], ["N", 0.1667, 0.3333, 0.0694], ["N", 0.3333, 0.6667, 0.0694], ["N", 0.3333, 0.1667, 0.0694], ["N", 0.5, 0.5, 0.0694], ["N", 0.6667, 0.8333, 0.0694], ["N", 0.5, 0.0, 0.0694], ["N", 0.6667, 0.3333, 0.0694], ["N", 0.8333, 0.6667, 0.0694], ["N", 0.8333, 0.1667, 0.0694], ["Ga", 0.0, 0.5, 0.1113], ["Ga", 0.1667, 0.8333, 0.1113], ["Ga", 0.0, 0.0, 0.1113], ["Ga", 0.1667, 0.3333, 0.1113], ["Ga", 0.3333, 0.6667, 0.1113], ["Ga", 0.3333, 0.1667, 0.1113], ["Ga", 0.5, 0.5, 0.1113], ["Ga", 0.6667, 0.8333, 0.1113], ["Ga", 0.5, 0.0, 0.1113], ["Ga", 0.6667, 0.3333, 0.1113], ["Ga", 0.8333, 0.6667, 0.1113], ["Ga", 0.8333, 0.1667, 0.1113], ["N", 0.1667, 0.6667, 0.1251], ["N", 0.3333, 1.0, 0.1251], ["N", 0.1667, 0.1667, 0.1251], ["N", 0.3333, 0.5, 0.1251], ["N", 0.5, 0.8333, 0.1251], ["N", 0.5, 0.3333, 0.1251], ["N", 0.6667, 0.6667, 0.1251], ["N", 0.8333, 1.0, 0.1251], ["N", 0.6667, 0.1667, 0.1251], ["N", 0.8333, 0.5, 0.1251], ["N", 0.0, 0.8333, 0.1251], ["N", 1.0, 0.3333, 0.1251], ["Ga", 0.1667, 0.6667, 0.167], ["Ga", 0.3333, 1.0, 0.167], ["Ga", 0.1667, 0.1667, 0.167], ["Ga", 0.3333, 0.5, 0.167], ["Ga", 0.5, 0.8333, 0.167], ["Ga", 0.5, 0.3333, 0.167], ["Ga", 0.6667, 0.6667, 0.167], ["Ga", 0.8333, 1.0, 0.167], ["Ga", 0.6667, 0.1667, 0.167], ["Ga", 0.8333, 0.5, 0.167], ["Ga", 0.0, 0.8333, 0.167], ["Ga", 1.0, 0.3333, 0.167], ["N", 0.0, 0.5, 0.1807], ["N", 0.1667, 0.8333, 0.1807], ["N", 0.0, 0.0, 0.1807], ["N", 0.1667, 0.3333, 0.1807], ["N", 0.3333, 0.6667, 0.1807], ["N", 0.3333, 0.1667, 0.1807], ["N", 0.5, 0.5, 0.1807], ["N", 0.6667, 0.8333, 0.1807], ["N", 0.5, 0.0, 0.1807], ["N", 0.6667, 0.3333, 0.1807], ["N", 0.8333, 0.6667, 0.1807], ["N", 0.8333, 0.1667, 0.1807], ["Ga", 0.0, 0.5, 0.2227], ["Ga", 0.1667, 0.8333, 0.2227], ["Ga", 0.0, 0.0, 0.2227], ["Ga", 0.1667, 0.3333, 0.2227], ["Ga", 0.3333, 0.6667, 0.2227], ["Ga", 0.3333, 0.1667, 0.2227], ["Ga", 0.5, 0.5, 0.2227], ["Ga", 0.6667, 0.8333, 0.2227], ["Ga", 0.5, 0.0, 0.2227], ["Ga", 0.6667, 0.3333, 0.2227], ["Ga", 0.8333, 0.6667, 0.2227], ["Ga", 0.8333, 0.1667, 0.2227], ["N", 0.1667, 0.6667, 0.2364], ["N", 0.3333, 1.0, 0.2364], ["N", 0.1667, 0.1667, 0.2364], ["N", 0.3333, 0.5, 0.2364], ["N", 0.5, 0.8333, 0.2364], ["N", 0.5, 0.3333, 0.2364], ["N", 0.6667, 0.6667, 0.2364], ["N", 0.8333, 1.0, 0.2364], ["N", 0.6667, 0.1667, 0.2364], ["N", 0.8333, 0.5, 0.2364], ["N", 0.0, 0.8333, 0.2364], ["N", 1.0, 0.3333, 0.2364], ["H", 0.3333, 1.0, 0.2583], ["H", 0.1667, 0.1667, 0.2583], ["H", 0.3333, 0.5, 0.2583], ["H", 0.5, 0.8333, 0.2583], ["H", 0.6667, 0.6667, 0.2583], ["H", 0.6667, 0.1667, 0.2583], ["H", 0.8333, 0.5, 0.2583], ["H", 0.0, 0.8333, 0.2583], ["H", 1.0, 0.3333, 0.2583], ["O", 0.3905, 0.2151, 0.8523], ["In", 0.5311, 0.67, 0.9379], ["Si", 0.3208, 0.0031, 0.6551], ["O", 0.242, 0.6128, 0.7381], ["In", 0.3572, 0.821, 0.8116], ["O", 0.8654, 0.5442, 0.9122], ["O", 0.1841, 0.3037, 0.7972], ["O", 0.2036, 0.9912, 0.7576], ["O", 0.1778, 0.2226, 0.6927], ["O", 0.106, 0.4188, 0.6815], ["O", 0.5708, 0.1937, 0.9], ["O", 0.0554, 0.9889, 0.961], ["O", 0.4889, 0.4983, 0.9637], ["In", 0.2409, 0.4794, 0.824], ["In", 0.2668, 0.0068, 0.942], ["Si", 0.3357, 0.3623, 0.7804], ["In", 0.6544, 0.0374, 0.6669], ["O", 0.8148, 0.0014, 0.8598], ["In", 0.7019, 0.6493, 0.8787], ["Si", 0.6293, 0.2979, 0.7039], ["O", 0.7047, 0.4837, 0.8552], ["In", 0.4101, 0.0537, 0.8729], ["O", 0.1117, 0.1379, 0.8605], ["O", 0.8312, 0.6585, 0.9603], ["O", 0.6757, 0.1832, 0.698], ["O", 0.5963, 0.1947, 0.7963], ["O", 0.173, 0.6491, 0.8987], ["In", 0.0483, 0.7426, 0.8932], ["O", 0.9156, 0.4532, 0.8043], ["O", 0.1432, 0.6702, 0.6853], ["In", 0.9509, 0.1934, 0.8761], ["In", 0.8945, 0.935, 0.9326], ["In", 0.4126, 0.8043, 0.73], ["O", 0.6691, 0.3457, 0.6401], ["O", 0.6584, 0.8468, 0.6428], ["O", 0.8058, 0.1625, 0.9624], ["O", 0.1564, 0.3151, 0.9639], ["O", 0.5122, 0.3224, 0.6878], ["O", 0.5046, 0.8538, 0.6904], ["In", 0.5692, 0.3333, 0.8229], ["In", 0.7563, 0.3666, 0.8835], ["In", 0.6757, 0.5058, 0.662], ["O", 0.4117, 0.2758, 0.7906], ["O", 0.7048, 0.8425, 0.9571], ["O", 0.9763, 0.8386, 0.7], ["In", 0.7263, 0.4635, 0.7567], ["Si", 0.2754, 0.2478, 0.8694], ["In", 0.0136, 0.2061, 0.661], ["O", 0.0308, 0.0923, 0.7393], ["O", 0.1732, 0.8082, 0.9601], ["O", 0.4787, 0.0246, 0.9585], ["O", 0.1944, 0.8673, 0.64], ["Si", 0.129, 0.9157, 0.7891], ["O", 0.3796, 0.6775, 0.844], ["O", 0.0135, 0.5108, 0.6398], ["O", 0.4204, 0.5154, 0.7966], ["In", 1.0, 0.1333, 0.7806], ["Si", 0.7553, 0.5313, 0.938], ["O", 0.828, 0.6874, 0.6426], ["O", 0.0265, 0.4879, 0.9607], ["In", 0.3435, 0.3096, 0.6643], ["O", 0.0227, 0.7502, 0.7875], ["O", 0.9882, 0.1369, 0.9163], ["O", 0.3135, 0.5197, 0.923], ["O", 0.9292, 0.5648, 0.7444], ["In", 0.6545, 0.1746, 0.9379], ["O", 0.8561, 0.2779, 0.906], ["In", 0.8768, 0.1435, 0.7256], ["In", 0.6081, 0.6849, 0.7846], ["In", 0.4206, 0.1126, 0.7683], ["In", 0.3251, 0.3417, 0.9393], ["O", 0.3311, 0.1448, 0.6392], ["O", 0.9944, 0.0167, 0.6417], ["O", 0.0384, 0.9849, 0.8038], ["O", 0.5863, 0.2734, 0.7388], ["O", 0.8272, 0.1723, 0.6402], ["O", 0.2923, 0.6308, 0.644], ["In", 0.4847, 0.6849, 0.6652], ["In", 0.1449, 0.0324, 0.7139], ["O", 0.0317, 0.3709, 0.8464], ["Si", 0.8945, 0.324, 0.8249], ["O", 0.0176, 0.3335, 0.7468], ["O", 0.3022, 0.2328, 0.9029], ["O", 0.6723, 0.6896, 0.6916], ["O", 0.2707, 0.9539, 0.8077], ["In", 0.9892, 0.298, 0.9409], ["O", 0.6955, 0.3783, 0.9562], ["O", 0.3542, 0.1931, 0.9623], ["O", 0.8416, 0.0444, 0.6873], ["O", 0.238, 0.9397, 0.9], ["O", 0.3058, 0.4059, 0.8614], ["O", 0.632, 0.5758, 0.745], ["O", 0.7877, 0.0282, 0.7615], ["O", 0.5602, 0.7259, 0.8916], ["In", 0.3279, 0.5963, 0.8835], ["O", 0.0048, 0.7628, 0.8508], ["O", 0.303, 0.0179, 0.689], ["O", 0.422, 0.5475, 0.7028], ["O", 0.5785, 0.8441, 0.805], ["O", 0.4935, 0.5074, 0.6431], ["O", 0.5624, 0.7475, 0.7426], ["O", 0.2057, 0.6197, 0.8006], ["In", 0.6072, 0.8503, 0.8508], ["O", 0.7355, 0.7479, 0.8378], ["In", 0.208, 0.4143, 0.7204], ["In", 0.072, 0.5355, 0.7662], ["In", 0.9697, 0.6502, 0.7036], ["Si", 0.1374, 0.5582, 0.6625], ["O", 0.322, 0.3573, 0.7468], ["In", 0.6619, 0.0526, 0.7889], ["Si", 0.5725, 0.6365, 0.7204], ["O", 0.3893, 0.712, 0.9634], ["O", 0.8973, 0.8193, 0.8971], ["O", 0.764, 0.4636, 0.6997], ["O", 0.4703, 0.0093, 0.6431], ["O", 0.6368, 0.5444, 0.9186], ["O", 0.8731, 0.188, 0.8073], ["In", 0.2056, 0.6485, 0.9422], ["In", 0.9527, 0.9275, 0.8477], ["O", 0.195, 0.3239, 0.6372], ["In", 0.8853, 0.6232, 0.8192], ["In", 0.8485, 0.8596, 0.6683], ["O", 0.4826, 0.9536, 0.8473], ["O", 0.76, 0.2745, 0.8454], ["O", 0.6943, 0.5272, 0.797], ["O", 0.4532, 0.9386, 0.7654]]}, "structure_after_r2scan": {"lattice_angstrom": [[9.567, 5.524, 0.0], [-9.567, 5.524, 0.0], [0.0, 0.0, 46.653]], "sites_fractional": [["Ga", 0.9948, 0.4976, 0.6013], ["Ga", 0.1638, 0.8336, 0.6014], ["Ga", 0.9968, 0.9993, 0.6021], ["Ga", 0.1676, 0.3307, 0.5994], ["Ga", 0.3205, 0.66, 0.6024], ["Ga", 0.3287, 0.1623, 0.5993], ["Ga", 0.496, 0.4988, 0.6014], ["Ga", 0.6636, 0.834, 0.6021], ["Ga", 0.4921, 0.0002, 0.602], ["Ga", 0.6642, 0.3316, 0.6015], ["Ga", 0.8324, 0.6675, 0.6025], ["Ga", 0.8282, 0.1657, 0.601], ["N", 0.162, 0.6661, 0.5877], ["N", 0.3303, 0.9979, 0.5863], ["N", 0.1626, 0.1614, 0.5864], ["N", 0.3325, 0.5024, 0.5875], ["N", 0.4917, 0.8299, 0.59], ["N", 0.495, 0.3328, 0.5876], ["N", 0.6634, 0.6665, 0.5886], ["N", 0.8289, 0.9978, 0.5876], ["N", 0.6601, 0.1625, 0.5876], ["N", 0.8313, 0.5013, 0.5876], ["N", 0.997, 0.8329, 0.5882], ["N", 0.9984, 0.3318, 0.5877], ["Ga", 0.1663, 0.6668, 0.546], ["Ga", 0.3333, 0.9996, 0.5452], ["Ga", 0.1658, 0.1653, 0.5453], ["Ga", 0.3338, 0.5009, 0.5457], ["Ga", 0.4988, 0.833, 0.5468], ["Ga", 0.4996, 0.3336, 0.5459], ["Ga", 0.6667, 0.6669, 0.5464], ["Ga", 0.8331, 0.9997, 0.546], ["Ga", 0.6656, 0.166, 0.5459], ["Ga", 0.8333, 0.5007, 0.5461], ["Ga", 0.9996, 0.8334, 0.5463], ["Ga", 0.9995, 0.3332, 0.5459], ["N", 0.0, 0.5, 0.532], ["N", 0.1667, 0.8333, 0.532], ["N", 0.0, 0.0, 0.532], ["N", 0.1667, 0.3333, 0.532], ["N", 0.3333, 0.6667, 0.532], ["N", 0.3333, 0.1667, 0.532], ["N", 0.5, 0.5, 0.532], ["N", 0.6667, 0.8333, 0.532], ["N", 0.5, 0.0, 0.532], ["N", 0.6667, 0.3333, 0.532], ["N", 0.8333, 0.6667, 0.532], ["N", 0.8333, 0.1667, 0.532], ["Ga", 0.0, 0.5, 0.4901], ["Ga", 0.1667, 0.8333, 0.4901], ["Ga", 0.0, 0.0, 0.4901], ["Ga", 0.1667, 0.3333, 0.4901], ["Ga", 0.3333, 0.6667, 0.4901], ["Ga", 0.3333, 0.1667, 0.4901], ["Ga", 0.5, 0.5, 0.4901], ["Ga", 0.6667, 0.8333, 0.4901], ["Ga", 0.5, 0.0, 0.4901], ["Ga", 0.6667, 0.3333, 0.4901], ["Ga", 0.8333, 0.6667, 0.4901], ["Ga", 0.8333, 0.1667, 0.4901], ["N", 0.1667, 0.6667, 0.4763], ["N", 0.3333, 1.0, 0.4763], ["N", 0.1667, 0.1667, 0.4763], ["N", 0.3333, 0.5, 0.4763], ["N", 0.5, 0.8333, 0.4763], ["N", 0.5, 0.3333, 0.4763], ["N", 0.6667, 0.6667, 0.4763], ["N", 0.8333, 1.0, 0.4763], ["N", 0.6667, 0.1667, 0.4763], ["N", 0.8333, 0.5, 0.4763], ["N", 0.0, 0.8333, 0.4763], ["N", 1.0, 0.3333, 0.4763], ["Ga", 0.1667, 0.6667, 0.4344], ["Ga", 0.3333, 1.0, 0.4344], ["Ga", 0.1667, 0.1667, 0.4344], ["Ga", 0.3333, 0.5, 0.4344], ["Ga", 0.5, 0.8333, 0.4344], ["Ga", 0.5, 0.3333, 0.4344], ["Ga", 0.6667, 0.6667, 0.4344], ["Ga", 0.8333, 1.0, 0.4344], ["Ga", 0.6667, 0.1667, 0.4344], ["Ga", 0.8333, 0.5, 0.4344], ["Ga", 0.0, 0.8333, 0.4344], ["Ga", 1.0, 0.3333, 0.4344], ["N", 0.0, 0.5, 0.4207], ["N", 0.1667, 0.8333, 0.4207], ["N", 0.0, 0.0, 0.4207], ["N", 0.1667, 0.3333, 0.4207], ["N", 0.3333, 0.6667, 0.4207], ["N", 0.3333, 0.1667, 0.4207], ["N", 0.5, 0.5, 0.4207], ["N", 0.6667, 0.8333, 0.4207], ["N", 0.5, 0.0, 0.4207], ["N", 0.6667, 0.3333, 0.4207], ["N", 0.8333, 0.6667, 0.4207], ["N", 0.8333, 0.1667, 0.4207], ["Ga", 0.0, 0.5, 0.3787], ["Ga", 0.1667, 0.8333, 0.3787], ["Ga", 0.0, 0.0, 0.3787], ["Ga", 0.1667, 0.3333, 0.3787], ["Ga", 0.3333, 0.6667, 0.3787], ["Ga", 0.3333, 0.1667, 0.3787], ["Ga", 0.5, 0.5, 0.3787], ["Ga", 0.6667, 0.8333, 0.3787], ["Ga", 0.5, 0.0, 0.3787], ["Ga", 0.6667, 0.3333, 0.3787], ["Ga", 0.8333, 0.6667, 0.3787], ["Ga", 0.8333, 0.1667, 0.3787], ["N", 0.1667, 0.6667, 0.365], ["N", 0.3333, 1.0, 0.365], ["N", 0.1667, 0.1667, 0.365], ["N", 0.3333, 0.5, 0.365], ["N", 0.5, 0.8333, 0.365], ["N", 0.5, 0.3333, 0.365], ["N", 0.6667, 0.6667, 0.365], ["N", 0.8333, 1.0, 0.365], ["N", 0.6667, 0.1667, 0.365], ["N", 0.8333, 0.5, 0.365], ["N", 0.0, 0.8333, 0.365], ["N", 1.0, 0.3333, 0.365], ["H", 0.3333, 1.0, 0.3431], ["H", 0.1667, 0.1667, 0.3431], ["H", 0.3333, 0.5, 0.3431], ["H", 0.5, 0.8333, 0.3431], ["H", 0.6667, 0.6667, 0.3431], ["H", 0.6667, 0.1667, 0.3431], ["H", 0.8333, 0.5, 0.3431], ["H", 0.0, 0.8333, 0.3431], ["H", 1.0, 0.3333, 0.3431], ["Ga", 0.0056, 0.4975, 0.9999], ["Ga", 0.1651, 0.8261, 0.9997], ["Ga", 0.0151, 0.0023, 0.999], ["Ga", 0.1674, 0.3325, 0.0025], ["Ga", 0.3472, 0.6734, 0.0016], ["Ga", 0.3392, 0.1713, 0.0014], ["Ga", 0.5008, 0.5013, 0.0021], ["Ga", 0.6778, 0.8391, 0.9977], ["Ga", 0.497, 0.0009, 0.9978], ["Ga", 0.6722, 0.3425, 0.9987], ["Ga", 0.8364, 0.6679, 0.9997], ["Ga", 0.8297, 0.1646, 0.0014], ["N", 0.1727, 0.6647, 0.0136], ["N", 0.3309, 0.9975, 0.0132], ["N", 0.1726, 0.1682, 0.0151], ["N", 0.3342, 0.5014, 0.0151], ["N", 0.5139, 0.8444, 0.0133], ["N", 0.5072, 0.3371, 0.0143], ["N", 0.6705, 0.6704, 0.0134], ["N", 0.8435, 0.0024, 0.0123], ["N", 0.6634, 0.1703, 0.0127], ["N", 0.8399, 0.5022, 0.0131], ["N", 0.0022, 0.8304, 0.0138], ["N", 0.9981, 0.3299, 0.0146], ["Ga", 0.1673, 0.6665, 0.0555], ["Ga", 0.333, 0.9992, 0.0552], ["Ga", 0.1669, 0.1662, 0.0562], ["Ga", 0.3332, 0.5003, 0.0564], ["Ga", 0.503, 0.836, 0.0552], ["Ga", 0.5013, 0.3337, 0.056], ["Ga", 0.6677, 0.6681, 0.0553], ["Ga", 0.8348, 0.9997, 0.0549], ["Ga", 0.6652, 0.1672, 0.055], ["Ga", 0.834, 0.5002, 0.0553], ["Ga", 0.0003, 0.8329, 0.0554], ["Ga", 0.9996, 0.3331, 0.056], ["N", 0.0, 0.5, 0.0694], ["N", 0.1667, 0.8333, 0.0694], ["N", 0.0, 0.0, 0.0694], ["N", 0.1667, 0.3333, 0.0694], ["N", 0.3333, 0.6667, 0.0694], ["N", 0.3333, 0.1667, 0.0694], ["N", 0.5, 0.5, 0.0694], ["N", 0.6667, 0.8333, 0.0694], ["N", 0.5, 0.0, 0.0694], ["N", 0.6667, 0.3333, 0.0694], ["N", 0.8333, 0.6667, 0.0694], ["N", 0.8333, 0.1667, 0.0694], ["Ga", 0.0, 0.5, 0.1113], ["Ga", 0.1667, 0.8333, 0.1113], ["Ga", 0.0, 0.0, 0.1113], ["Ga", 0.1667, 0.3333, 0.1113], ["Ga", 0.3333, 0.6667, 0.1113], ["Ga", 0.3333, 0.1667, 0.1113], ["Ga", 0.5, 0.5, 0.1113], ["Ga", 0.6667, 0.8333, 0.1113], ["Ga", 0.5, 0.0, 0.1113], ["Ga", 0.6667, 0.3333, 0.1113], ["Ga", 0.8333, 0.6667, 0.1113], ["Ga", 0.8333, 0.1667, 0.1113], ["N", 0.1667, 0.6667, 0.1251], ["N", 0.3333, 1.0, 0.1251], ["N", 0.1667, 0.1667, 0.1251], ["N", 0.3333, 0.5, 0.1251], ["N", 0.5, 0.8333, 0.1251], ["N", 0.5, 0.3333, 0.1251], ["N", 0.6667, 0.6667, 0.1251], ["N", 0.8333, 1.0, 0.1251], ["N", 0.6667, 0.1667, 0.1251], ["N", 0.8333, 0.5, 0.1251], ["N", 0.0, 0.8333, 0.1251], ["N", 1.0, 0.3333, 0.1251], ["Ga", 0.1667, 0.6667, 0.167], ["Ga", 0.3333, 1.0, 0.167], ["Ga", 0.1667, 0.1667, 0.167], ["Ga", 0.3333, 0.5, 0.167], ["Ga", 0.5, 0.8333, 0.167], ["Ga", 0.5, 0.3333, 0.167], ["Ga", 0.6667, 0.6667, 0.167], ["Ga", 0.8333, 1.0, 0.167], ["Ga", 0.6667, 0.1667, 0.167], ["Ga", 0.8333, 0.5, 0.167], ["Ga", 0.0, 0.8333, 0.167], ["Ga", 1.0, 0.3333, 0.167], ["N", 0.0, 0.5, 0.1807], ["N", 0.1667, 0.8333, 0.1807], ["N", 0.0, 0.0, 0.1807], ["N", 0.1667, 0.3333, 0.1807], ["N", 0.3333, 0.6667, 0.1807], ["N", 0.3333, 0.1667, 0.1807], ["N", 0.5, 0.5, 0.1807], ["N", 0.6667, 0.8333, 0.1807], ["N", 0.5, 0.0, 0.1807], ["N", 0.6667, 0.3333, 0.1807], ["N", 0.8333, 0.6667, 0.1807], ["N", 0.8333, 0.1667, 0.1807], ["Ga", 0.0, 0.5, 0.2227], ["Ga", 0.1667, 0.8333, 0.2227], ["Ga", 0.0, 0.0, 0.2227], ["Ga", 0.1667, 0.3333, 0.2227], ["Ga", 0.3333, 0.6667, 0.2227], ["Ga", 0.3333, 0.1667, 0.2227], ["Ga", 0.5, 0.5, 0.2227], ["Ga", 0.6667, 0.8333, 0.2227], ["Ga", 0.5, 0.0, 0.2227], ["Ga", 0.6667, 0.3333, 0.2227], ["Ga", 0.8333, 0.6667, 0.2227], ["Ga", 0.8333, 0.1667, 0.2227], ["N", 0.1667, 0.6667, 0.2364], ["N", 0.3333, 1.0, 0.2364], ["N", 0.1667, 0.1667, 0.2364], ["N", 0.3333, 0.5, 0.2364], ["N", 0.5, 0.8333, 0.2364], ["N", 0.5, 0.3333, 0.2364], ["N", 0.6667, 0.6667, 0.2364], ["N", 0.8333, 1.0, 0.2364], ["N", 0.6667, 0.1667, 0.2364], ["N", 0.8333, 0.5, 0.2364], ["N", 0.0, 0.8333, 0.2364], ["N", 1.0, 0.3333, 0.2364], ["H", 0.3333, 1.0, 0.2583], ["H", 0.1667, 0.1667, 0.2583], ["H", 0.3333, 0.5, 0.2583], ["H", 0.5, 0.8333, 0.2583], ["H", 0.6667, 0.6667, 0.2583], ["H", 0.6667, 0.1667, 0.2583], ["H", 0.8333, 0.5, 0.2583], ["H", 0.0, 0.8333, 0.2583], ["H", 1.0, 0.3333, 0.2583], ["O", 0.3893, 0.2105, 0.8522], ["In", 0.5293, 0.6655, 0.9378], ["Si", 0.3161, 0.9954, 0.6552], ["O", 0.2341, 0.5957, 0.7386], ["In", 0.3469, 0.8116, 0.8107], ["O", 0.8638, 0.5419, 0.9118], ["O", 0.1724, 0.2941, 0.7967], ["O", 0.1943, 0.9852, 0.7572], ["O", 0.173, 0.2135, 0.6923], ["O", 0.0983, 0.409, 0.6813], ["O", 0.5718, 0.1869, 0.8995], ["O", 0.0559, 0.9864, 0.961], ["O", 0.4864, 0.4944, 0.9635], ["In", 0.2305, 0.4705, 0.8237], ["In", 0.2679, 0.0028, 0.9421], ["Si", 0.3248, 0.3494, 0.7805], ["In", 0.6483, 0.0245, 0.6661], ["O", 0.8113, 0.998, 0.8585], ["In", 0.704, 0.6482, 0.8791], ["Si", 0.6281, 0.2874, 0.7037], ["O", 0.7029, 0.4812, 0.8555], ["In", 0.4109, 0.0488, 0.8723], ["O", 0.1101, 0.131, 0.8604], ["O", 0.8314, 0.6575, 0.9602], ["O", 0.679, 0.1731, 0.6987], ["O", 0.5899, 0.1877, 0.7948], ["O", 0.1721, 0.6459, 0.8983], ["In", 0.0492, 0.7412, 0.8929], ["O", 0.9033, 0.4448, 0.8036], ["O", 0.1427, 0.6624, 0.6862], ["In", 0.9498, 0.1867, 0.8758], ["In", 0.8944, 0.9305, 0.9331], ["In", 0.401, 0.7889, 0.7295], ["O", 0.6664, 0.3351, 0.6394], ["O", 0.6529, 0.8376, 0.6426], ["O", 0.8052, 0.1618, 0.962], ["O", 0.1534, 0.3098, 0.9637], ["O", 0.5104, 0.3082, 0.687], ["O", 0.4968, 0.8415, 0.6902], ["In", 0.5677, 0.3249, 0.8229], ["In", 0.7555, 0.3632, 0.8833], ["In", 0.6732, 0.4943, 0.6612], ["O", 0.4038, 0.2667, 0.7912], ["O", 0.7026, 0.8394, 0.9569], ["O", 0.9705, 0.8274, 0.6995], ["In", 0.7197, 0.4514, 0.7573], ["Si", 0.2734, 0.2424, 0.8691], ["In", 0.0083, 0.1961, 0.6606], ["O", 0.0131, 0.0805, 0.7373], ["O", 0.172, 0.8043, 0.9599], ["O", 0.4772, 0.0216, 0.9585], ["O", 0.1908, 0.8597, 0.6399], ["Si", 0.1194, 0.9104, 0.7887], ["O", 0.372, 0.6701, 0.8433], ["O", 0.0102, 0.5078, 0.6399], ["O", 0.4081, 0.5052, 0.7957], ["In", 0.9879, 0.1279, 0.7785], ["Si", 0.7555, 0.5299, 0.9381], ["O", 0.8243, 0.6788, 0.6423], ["O", 0.0254, 0.4843, 0.9605], ["In", 0.3406, 0.3022, 0.6644], ["O", 0.0097, 0.7455, 0.7871], ["O", 0.9863, 0.1314, 0.9161], ["O", 0.3107, 0.5139, 0.9226], ["O", 0.9221, 0.5564, 0.7444], ["In", 0.6523, 0.1726, 0.9382], ["O", 0.8598, 0.2775, 0.9047], ["In", 0.8562, 0.1348, 0.724], ["In", 0.5964, 0.6707, 0.783], ["In", 0.4112, 0.1038, 0.768], ["In", 0.3227, 0.3369, 0.9394], ["O", 0.3264, 0.1371, 0.6392], ["O", 0.9886, 0.0078, 0.6414], ["O", 0.0312, 0.9828, 0.8029], ["O", 0.5821, 0.2623, 0.7383], ["O", 0.8221, 0.1637, 0.64], ["O", 0.2873, 0.6218, 0.644], ["In", 0.4795, 0.6734, 0.6648], ["In", 0.135, 0.023, 0.7136], ["O", 0.0177, 0.3604, 0.8455], ["Si", 0.8807, 0.3143, 0.8241], ["O", 0.0045, 0.3202, 0.7465], ["O", 0.3034, 0.2315, 0.9025], ["O", 0.6651, 0.6766, 0.6912], ["O", 0.2608, 0.9456, 0.8071], ["In", 0.9883, 0.2949, 0.9403], ["O", 0.6949, 0.377, 0.956], ["O", 0.3534, 0.1899, 0.9621], ["O", 0.834, 0.0319, 0.6865], ["O", 0.2409, 0.9363, 0.8998], ["O", 0.2977, 0.3984, 0.8608], ["O", 0.6219, 0.5589, 0.7442], ["O", 0.7721, 0.0188, 0.76], ["O", 0.5576, 0.7218, 0.8909], ["In", 0.3262, 0.591, 0.8831], ["O", 0.0045, 0.7591, 0.8505], ["O", 0.2958, 0.0088, 0.6892], ["O", 0.4131, 0.5304, 0.702], ["O", 0.5726, 0.8309, 0.8042], ["O", 0.4912, 0.499, 0.6428], ["O", 0.551, 0.7309, 0.7417], ["O", 0.193, 0.6101, 0.8007], ["In", 0.6038, 0.8428, 0.8497], ["O", 0.7379, 0.7437, 0.8381], ["In", 0.1976, 0.3976, 0.7201], ["In", 0.0618, 0.5215, 0.766], ["In", 0.9649, 0.6397, 0.7033], ["Si", 0.1334, 0.5506, 0.6626], ["O", 0.3086, 0.3379, 0.7469], ["In", 0.6496, 0.0397, 0.7886], ["Si", 0.5635, 0.6207, 0.7196], ["O", 0.388, 0.7082, 0.963], ["O", 0.8993, 0.8177, 0.8972], ["O", 0.7625, 0.4513, 0.6989], ["O", 0.4665, 0.0029, 0.6432], ["O", 0.637, 0.5442, 0.9188], ["O", 0.8597, 0.179, 0.8064], ["In", 0.2037, 0.6444, 0.9419], ["In", 0.9507, 0.9237, 0.8468], ["O", 0.1914, 0.3161, 0.6374], ["In", 0.8761, 0.6191, 0.8194], ["In", 0.8429, 0.8493, 0.668], ["O", 0.4802, 0.949, 0.8454], ["O", 0.7442, 0.2691, 0.8441], ["O", 0.6851, 0.5196, 0.7969], ["O", 0.4387, 0.9236, 0.7654]]}, "definitions": "The barrier for holes is the channel's valence edge less the insulator's, and that for electrons is the insulator's conduction edge less the channel's. By our own rule, the glass's valence edge passes over one filled level for every 20 anions, which in oxides usually puts it 0.2 to 0.7 eV under the highest, and with nitrogen can put it further. Its conduction edge passes over up to as many empty levels that are spread over fewer than ten atoms.", "run_times": ["r²SCAN and HSE06 on the channel's crystal (4 atoms): 11 s on 16 vCPUs (Intel Xeon).", "melt, quench and vibrations of the glass with PET-MAD, 6 runs (117 atoms): 1,659 to 2,165 s each on 4 vCPUs (AMD EPYC).", "r²SCAN relaxation of the glass in the DFT code, 6 runs (117 atoms): 215 to 881 s each on 16 vCPUs (AMD EPYC, Intel Xeon).", "levels of the glass in the DFT code, once with HSE06 and twice with dielectric-dependent PBE0, 6 runs (117 atoms): 331 to 595 s each on 16 vCPUs (AMD EPYC, Intel Xeon).", "melt and quench of the insulator on the channel with PET-MAD, 10 runs (294 atoms): 687 to 1,777 s each on 16 vCPUs (AMD EPYC, Intel Xeon).", "r²SCAN relaxation of the stack in the DFT code, 10 runs (384 atoms): 381 to 871 s each on 16 vCPUs (AMD EPYC, Intel Xeon)."]}